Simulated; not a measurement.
{"formula": "ZrPO4", "space_group": "Cm", "property": "lattice thermal conductivity", "of": {"temperature_K": 300}, "method": {"name": "the phonons' Boltzmann equation with three-phonon, four-phonon and isotope scattering, and wave-like tunnelling between branches, on forces from r²SCAN", "program": "The DFT code, phono3py 4.13 and FourPhonon 1.3, with our own scripts for the force constants", "known_error": "In our test of r²SCAN near 300 K on 44 crystals that are bonded in three dimensions, it lay typically 13% above single crystals' measured values and 50% above polycrystals', and one in ten was off by a factor of 2."}, "notes": ["The crystal is taken as perfectly ordered, and any mixing of its elements on one kind of site, as in a solid solution, would usually lower the conductivity, and greatly if their masses differ widely.", "The conductivity is a mean over directions, for the perfect lattice as it is at 0 K, whether or not that survives to this temperature.", "The force constants were fitted to the forces in 142 randomly displaced supercells, with Born charges found by perturbation theory with r²SCAN.", "The strongest bonds set the cubic forces' share, which says little of a loosely held atom.", "The carriers' medians are weighted by the heat that each mode carries, and that of the free path needn't be the product of the other two. These medians follow whichever modes still carry the heat, so more scattering can raise them.", "The carriers' speed along a direction is only its part that way, and the figures that name no direction are of the mean.", "Branches are counted from the lowest at each wavevector.", "The phonons' mesh has 630 wavevectors, and a listed mode's share of the heat is that of all its equivalent wavevectors together. The modes nearest Γ also stand for the longer waves that the mesh misses, so their shares, and those of the lowest frequencies, depend on the mesh.", "Tunnelling between branches is in the conductivity, and is left out of the shares of the heat and of the medians.", "An element's sites are numbered in the order in which the structure lists them.", "Wavevectors q are in the reciprocal axes of the conventional cell.", "The remaining notes are on the crystal's structure and ground state.", "The gap in r²SCAN is typically 20 to 30% too narrow, by our tests."], "values": {"conductivity_W_per_m_K": 5.8, "conductivity_by_axis_W_per_m_K": {"a": 5.8, "b": 7.8, "c": 4.6}, "principal_conductivities_W_per_m_K": [3.8, 5.9, 7.8], "isotopically_pure_conductivity_W_per_m_K": 5.9, "conductivity_in_100_nm_grains_W_per_m_K": 4.0, "conductivity_by_axis_within_one_100_nm_grain_W_per_m_K": {"a": 4.0, "b": 5.4, "c": 2.9}, "frequency_below_which_heat_is_carried_in_100_nm_grains_cm-1": {"50%": 80, "90%": 202}, "percent_of_heat_by_the_lowest_three_branches_in_100_nm_grains": 73, "lattice_thermal_diffusivity_mm2_per_s": 2.8, "isochoric_heat_capacity_MJ_per_m3_K": 2.06, "heat_carriers": {"median_free_path_nm": 34, "median_speed_km_per_s": 3.3, "median_lifetime_ps": 8.2, "percent_of_heat_capacity_that_carries_half_the_heat": 1.0}, "heat_carriers_along_the_best_direction": {"median_speed_km_per_s": 2.9, "median_lifetime_ps": 6.6, "percent_of_heat_capacity_that_carries_half_the_heat": 0.68}, "heat_carriers_along_the_worst_direction": {"median_speed_km_per_s": 2.1, "median_lifetime_ps": 12, "percent_of_heat_capacity_that_carries_half_the_heat": 0.36}, "frequency_below_which_heat_is_carried_cm-1": {"50%": 66, "90%": 167}, "percent_of_heat_by_frequency_cm-1": {"0 to 25": 10, "25 to 50": 25, "50 to 75": 24, "75 to 100": 18, "100 to 125": 8, "125 to 150": 4, "150 to 175": 3, "175 to 200": 2, "200 to 225": 1, "225 to 250": 1, "over 250": 5}, "percent_of_heat_by_branch": {"1": 34, "2": 32, "3": 16, "4": 5, "5": 2, "6": 2, "7 to 36": 10}, "modes_that_carry_the_most_heat": [{"branch": 1, "at": "q = (0, 1/7, 0)", "equivalent_wavevectors": 2, "frequency_cm-1": 23, "speed_km_per_s": 3.1, "lifetime_ps": 130, "percent_of_heat": 3.3}, {"branch": 2, "at": "q = (0, 1/7, 0)", "equivalent_wavevectors": 2, "frequency_cm-1": 29, "speed_km_per_s": 4.0, "lifetime_ps": 59, "percent_of_heat": 2.5}, {"branch": 1, "at": "q = (0, 1/7, 1/9)", "equivalent_wavevectors": 4, "frequency_cm-1": 29, "speed_km_per_s": 3.2, "lifetime_ps": 47, "percent_of_heat": 2.2}, {"branch": 3, "at": "q = (0, 0, 1/9)", "equivalent_wavevectors": 2, "frequency_cm-1": 39, "speed_km_per_s": 6.2, "lifetime_ps": 26, "percent_of_heat": 2.1}, {"branch": 1, "at": "q = (1/5, 1/7, 0)", "equivalent_wavevectors": 4, "frequency_cm-1": 35, "speed_km_per_s": 3.5, "lifetime_ps": 36, "percent_of_heat": 2.0}, {"branch": 1, "at": "q = (1/5, 0, −1/9)", "equivalent_wavevectors": 2, "frequency_cm-1": 32, "speed_km_per_s": 3.7, "lifetime_ps": 47, "percent_of_heat": 1.8}, {"branch": 1, "at": "q = (0, 0, 1/9)", "equivalent_wavevectors": 2, "frequency_cm-1": 17, "speed_km_per_s": 3.2, "lifetime_ps": 81, "percent_of_heat": 1.8}, {"branch": 2, "at": "q = (1/5, 0, 0)", "equivalent_wavevectors": 2, "frequency_cm-1": 24, "speed_km_per_s": 2.8, "lifetime_ps": 79, "percent_of_heat": 1.8}], "heat_capacity_weighted_anharmonic_linewidth_percent_of_frequency": 2.0, "cubic_forces_at_classical_thermal_displacements_percent_of_harmonic": 13, "four_phonon_percent_of_heat_carrying_phonons_scattering": 15, "tunnelling_percent_of_conductivity": 5}, "structure": {"cell": {"a": 8.565, "b": 6.599, "c": 6.185, "beta": 109.15}, "sites": [["Zr", "2a", 0, 0, 0], ["Zr", "2a", 0.4733, 0, 0.2311], ["P", "2a", 0.5508, 0, 0.7903], ["P", "2a", 0.9175, 0, 0.429], ["O", "2a", 0.0234, 0, 0.6782], ["O", "2a", 0.239, 0, 0.1656], ["O", "2a", 0.7348, 0, 0.3938], ["O", "2a", 0.7423, 0, 0.8785], ["O", "4b", -0.0001, 0.3249, 0.943], ["O", "4b", 0.4681, 0.3206, 0.3028]], "relaxed_in": "r²SCAN", "starting_structure": "a calculated one from the Alexandria database"}, "ground_state": {"method": "r²SCAN", "program": "dft", "energy_above_hull_meV_per_atom": 101, "magnetic_order": "none"}, "notes_on_the_results": {"notes": ["The direction of the lowest principal value lies 18° from the normal to a and b.", "The conductivity would be 20% higher without four-phonon scattering, and 1% lower in the relaxation-time approximation.", "Our own correction for the longest sound waves, which phono3py's mesh samples poorly, gives 14% of the conductivity.", "The grains' walls are taken to scatter every phonon. The conductivity in grains includes 0.29 W/(m K) of tunnelling, which was calculated again with the walls' scattering added to the modes' widths. The values by axis within one grain include tunnelling.", "Tunnelling isn't calculated again for the mean values without four-phonon scattering and with one isotope of each element, but is held at 0.28 W/(m K).", "By the fitted force constants, the lowest optical mode at Γ is 73 cm⁻¹, with 97% of its kinetic energy on O (22% on O5 and 21% on O4); and the lowest mode of the waves that double the cell, at q = (0, 0, 1/2), is 42 cm⁻¹, with 76% of its kinetic energy on O (23% on O4 and 20% on O3) and 15% on Zr. A mode can be low because its atoms are heavy, so these shares needn't show which atom is held most loosely.", "A separate calculation of its harmonic spectrum, by frozen waves, found no imaginary mode at its own wavevectors."]}, "run_times": {"this_property": ["Drawing of randomly displaced supercells: 2 s on 4 vCPUs (AMD EPYC).", "r²SCAN single point, 108 runs: from 9 s (36 atoms, 2×2×2 k-mesh) to 33 s (48 atoms, 2×2×2 k-mesh) on 4 vCPUs, summing to 40 min.", "r²SCAN single point, 38 runs (60 atoms): from 8 s (6 k-points) to 20 s (2×2×2 k-mesh) on 16 vCPUs (Intel Xeon), summing to 8.2 min.", "r²SCAN DFPT permittivity and Born charges with their ground state (12 atoms, 60 k-points, further k-points of its own for the field's response): 9 s on 16 vCPUs (AMD EPYC).", "phono3py and FourPhonon, phonon Boltzmann transport with three-phonon scattering and randomly sampled four-phonon processes, after a fit of force constants to given forces (12 atoms, 630 three-phonon q-points): 5.9 min on 16 vCPUs (AMD EPYC).", "Together these used 6.5 vCPU-hours."]}}